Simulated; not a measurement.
{"formula": "Mg3Sn5", "space_group": "Cmmm", "property": "plasma frequency and Fermi velocity", "method": {"name": "r²SCAN", "program": "The DFT code and BoltzTraP2 26.3.1", "known_error": "In our tests on 28 metals, its plasma frequencies missed the measured ones by 13% in the median and were mostly too high, most of all in the magnets Fe and FeSn, at 1.7 and 2.6 times the measured."}, "notes": ["BoltzTraP2 interpolated the bands from 3261 irreducible k-points. The sums over the Fermi surface are at 300 K, without spin–orbit coupling. The plasma frequency is Drude's, unscreened. All electrons are taken to have one mean free path λ, which isn't calculated. Correlations that make electrons heavier are left out.", "The remaining notes are on the crystal's structure and ground state.", "r²SCAN puts grey tin, the reference for Sn, about 0.1 eV per atom too far below white tin, the metal (against the real difference in Mehl et al., arXiv:2010.07168). So a metal's formation energy can be about 0.1 eV too high for each Sn atom, as our fit to measured intermetallics also finds, with a wide scatter. That changes its energy above the hull only where elemental Sn is a competing phase."], "structure": {"cell": {"a": 8.387, "b": 9.208, "c": 5.101}, "sites": [["Mg", "2a", 0, 0, 0], ["Mg", "4h", 0.3057, 0, 0.5], ["Sn", "2b", 0.5, 0, 0], ["Sn", "4e", 0.25, 0.25, 0], ["Sn", "4j", 0, 0.1884, 0.5]], "relaxed_in": "r²SCAN", "starting_structure": "a calculated one from the Alexandria database"}, "values": {"plasma_frequency_eV": 6.99, "rms_fermi_velocity_1e5_m_per_s": 10.4, "resistivity_times_mean_free_path_1e-16_ohm_m2": 11.3, "lowest_plasma_frequency_eV": 6.3, "highest_plasma_frequency_eV": 7.41, "resistivity_times_mean_free_path_along_best_axis_1e-16_ohm_m2": 10.2, "resistivity_times_mean_free_path_along_worst_axis_1e-16_ohm_m2": 13.6}, "ground_state": {"method": "r²SCAN", "program": "dft", "energy_above_hull_meV_per_atom": 151, "magnetic_order": "none"}, "notes_on_the_results": {"notes": ["The plasma frequency is 7.41 eV along c, 7.22 along a and 6.30 along b, with a root mean square of 6.99. On their own k-mesh, these sums have 0.43 states per eV and atom at the Fermi level.", "The resistivity times λ is 10.2 × 10⁻¹⁶ Ω m² along c, 10.8 along a and 13.6 along b, with a harmonic mean of 11.3."]}, "run_times": {"this_property": ["r²SCAN single point with band energies (8 atoms, 250 k-points, bands at 75 k-points): 18 s on 4 vCPUs (AMD EPYC).", "r²SCAN single point with band energies, 9 runs (8 atoms, 250 k-points): from 8 s (bands at 185 k-points) to 32 s (bands at 1,631 k-points) on 16 vCPUs (AMD EPYC), summing to 2.6 min.", "BoltzTraP2, band interpolation and Boltzmann transport, 4 runs (8 atoms, 9 bands): from 14 s (185 irreducible k-points) to 21 s (1,233 irreducible k-points) on 4 vCPUs (Intel Xeon), summing to 68 s.", "BoltzTraP2, band interpolation and Boltzmann transport (8 atoms, 9 bands, 3,261 irreducible k-points): 40 s on 32 vCPUs (AMD EPYC).", "Together these used 69 vCPU-minutes."]}}